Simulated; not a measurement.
{"title": "Solution and diffusion of F in amorphous Ti₄₂C₁₇N₄₁", "host": "amorphous Ti₄₂C₁₇N₄₁", "guest": "F", "method": "Plane-wave PAW DFT in VASP 6.6.1, as means over periodic cells of 100 to 120 atoms that learned potentials quenched. The learned potential PET-MAD-S 1.6 mapped the guest's sites and hops. r²SCAN chose among them, and relaxed the lowest site and the highest saddle. PBEsol and RPBE are single points on those structures, scaled to their own volumes of the host, and may themselves prefer others. The searches, relaxations and vibrations used 400 eV, the k-point (¼, ¼, ¼), Gaussian smearing of 0.15 eV and, for most elements, cheaper PAW files. The final single points used 500 eV, a shifted 2×2×2 mesh and smearing of 0.1 eV, extrapolated to none, with the files C_GW_new, N_GW_new, F_GW_new, Ti_sv. Atoms were moved without spin. r²SCAN's final run was repeated from starting moments for the glass alone, and for another structure if that or a rough test of its own gained over 0.01 eV. The lower counts, and the other methods have no spin. r²SCAN favours moments, so a few μB in a cell needn't mean that the real glass is magnetic. The potential's own forces on the glass alone were subtracted from it, and we added weak springs against the glass's rearrangements, which it puts too low. Sites and tops were ranked by DFT's single points, less the potential's estimate of their further relaxation, and it also chose the steps of DFT's relaxations. The highest saddle was converged on DFT's forces, has a negative curvature along its mode, and was relaxed to both sides. The energies of the other sites and tops are r²SCAN's single points at structures that the potential relaxed, and so are too high, and can lie over the converged saddle. The chain's neighbours and jumps are all the potential's, and its sample of places is spread evenly over the potential's ranking.", "lab_check": "This sort of case hasn't been checked against measurements. For H in metallic glasses, the same calculation mostly gave barriers that were too high, by 30 to 80%, and too low a D.", "known_errors": "Six cells with H, O or F were repeated in r²SCAN in four ways: on a 3×3×3 mesh, at 600 eV with more exact PAW files, relaxed on the final settings, and in a second program (our DFT code). The activation energy of diffusion moved by at most 0.08 eV or 6%, and the solution energy by at most 0.03 eV or 14% for H, and 0.11 eV or 3% for O and F. The search can err by more. A harder map, from another seed, changed neither energy in three cells with H. In six with O or F it left the solution energy alone, and changed the activation energy by −7 to +3%, or once by −13% through a fall of the glass's own. In three with Cl it moved the solution energy by −0.9 to +0.2 eV (up to 70%), and the activation energy by −8 to +39%. Relaxing four more sites in DFT gave a lower total energy in 2 of 12 cells with O or F, by 8 and 24% of the activation energy, perhaps through falls of the glass's own. No other guest had these tests. They came before a further search, with the guest in each host atom's place, which a cell names if it had it. Between the cells of one glass, the activation energy of diffusion has a standard deviation of about 15%. The solution energy's is 0.06 eV for H in alloys and 0.2 eV in nitrides and carbides (of a typical 0.4 eV), 0.2 to 0.3 eV for N, O and F (about 10%), 0.3 to 0.4 eV for B, C and Cl (35 to 50%), and 0.2, 0.45 and 0.7 eV for He, S and Ar (about 20%). Br's is 0.7 eV, as large as its typical value. A smaller difference between two hosts may be chance.", "the_host": {"cells": "3 periodic cells with no surface, chosen from four or five for a low energy and no strong Bragg peak, though so small a cell can be partly ordered or demixed. Learned potentials quenched them from the melt (NEP89, under 1 GPa, at about 100 K/ps; PET-MAD-S 1.6 at about 800 K/ps), with springs to keep hot anions from pairing. The learned PET-MAD-S 1.6 annealed each briefly and kept whichever of 380 or more local disturbances, swaps of unlike atoms among them, lowered it, and r²SCAN relaxed it to about zero stress, in our DFT code, which also gave its density and modulus. Such a glass can still settle further, and a deposited film can be more porous, less pure or crystalline.", "atoms_in_a_cell": {"C": 20, "N": 50, "Ti": 50}, "density_g_cm3": 4.28, "rough_bulk_modulus_GPa": 150.0}, "definitions": "The guest is one added, neutral atom in a cell of fixed size. No atom is taken out, so a slow reaction with the film could end lower. Its solution energy is that of the lowest site found, over the glass and one atom's share of F₂ gas, in the same method. The activation energy of permeation is that of the highest saddle on the lowest chain of hops found that repeats without end, in whichever direction is easiest, from the same zero, and can be negative. That of diffusion is the difference of the two. Both are for a dilute guest that has found the lowest site, with no pores, surfaces or other guests, and none of the three includes vibrations. A chain restores the glass once in each period, so any easier way that leaves it changed, as by trading places with its atoms, is missed. Sites at which the potential shows that the glass has had a fall of its own aren't used. Where DFT still finds that the glass's moves at the site or the saddle lower it without the guest, that energy counts from the lower glass. The guest's own damage can hide such a fall, and none is taken out of the total energies of the chain and the other places. Vibrations are the guest's own, harmonic, with the host held, and at the saddle the two highest count. All three can be real there, since the unstable mode also moves the host. A zero-point term is to be added to its energy. D can be off by several orders of magnitude, and by most when cold. It's the chain's mean squared jump times the quantum harmonic rate from the lowest site over the highest saddle, with no tunnelling, no other sites filled and no other saddles. Its mean over the cells is geometric. A partial volume comes from the rise in pressure and the host's rough bulk modulus, and so does the estimated change at a relaxed volume, which isn't included in any value. Neighbours are at most 15% farther than the nearest atom, or 28% once each distance is divided by the sum of the two covalent radii. atoms_near gives the x, y and z from the guest, in Å, of the atoms within 3.4 Å. Charges are Bader's.", "means_over_the_cells": {"solution_energy_eV": {"r²SCAN": -4.62, "PBEsol": -4.3, "RPBE": -3.83}, "activation_energy_of_permeation_eV": {"r²SCAN": -1.97, "PBEsol": -1.55, "RPBE": -1.35}, "activation_energy_of_diffusion_eV": {"r²SCAN": 2.65, "PBEsol": 2.74, "RPBE": 2.48}, "zero-point_terms_eV": {"r²SCAN": {"solution_energy": 0.03, "activation_energy_of_permeation": 0.02, "activation_energy_of_diffusion": -0.01}}, "log10_of_D_in_m²_per_s": {"25 °C": {"r²SCAN": -51.7, "PBEsol": -53.2, "RPBE": -48.7, "spread": 4.4}, "100 °C": {"r²SCAN": -42.7, "PBEsol": -43.9, "RPBE": -40.3, "spread": 3.6}, "400 °C": {"r²SCAN": -26.7, "PBEsol": -27.4, "RPBE": -25.4, "spread": 2.0}}, "log10_of_the_ideal_gas's_pressure_in_bar_that_half_fills_the_lowest_site": {"25 °C": {"r²SCAN": -147.3, "PBEsol": -136.2, "RPBE": -120.4, "spread": 26.9}, "100 °C": {"r²SCAN": -116.0, "PBEsol": -107.1, "RPBE": -94.5, "spread": 21.5}, "400 °C": {"r²SCAN": -60.6, "PBEsol": -55.7, "RPBE": -48.7, "spread": 11.9}}}, "methods_agree_on_the_sign_of": {"solution_energy": true, "activation_energy_of_permeation": true}, "methods'_spread_as_a_%_of_the_activation_energy_of_diffusion": 10, "by_cell": {"cell 1": {"search": "On the potential, 220 starts, 100 shakes of the lower sites and 391 rough paths gave sites at 70 places over 1 Å apart, and 47 saddles. No saddles were found to join 9 of the paths that were refined, which count by their highest points. In its further search for the lowest site, 1758 starts had the guest in a host atom's place, and that atom in a hole beside it.", "solution_energy_eV": {"r²SCAN": -4.63, "PBEsol": -4.5, "RPBE": -3.89}, "activation_energy_of_permeation_eV": {"r²SCAN": -1.69, "PBEsol": -1.22, "RPBE": -1.07}, "activation_energy_of_diffusion_eV": {"r²SCAN": 2.94, "PBEsol": 3.28, "RPBE": 2.82}, "r²SCAN": {"lowest_site": {"neighbours_Å": "Ti 2.06, Ti 2.10, Ti 2.20", "charge_e": -0.82, "cell's_moment_μB": {"with_the_guest": 0.0, "glass_alone": 0.0}, "wavenumbers_per_cm": "212, 294, 408", "partial_volume_Å³": 1.0, "estimated_change_at_a_relaxed_volume_eV": 0.0, "host's_largest_move_Å": "N 4.49", "without_the_guest": "the glass relaxes to another state, at +1.01 eV on the searches' settings", "atoms_near": "Ti 1.25 0.87 1.38; Ti 0.60 -1.91 0.62; Ti -2.03 0.11 -0.84; N -1.03 0.31 -2.49; N 1.82 -0.71 2.03; N -1.78 2.13 -0.48; N 0.23 -2.61 -1.17; N -0.84 -2.11 1.80; N -0.36 1.20 2.70; N 2.73 1.21 -0.09; Ti -1.83 1.78 1.66; N -2.94 0.23 1.04; Ti -0.52 2.31 -2.09; N -2.41 -1.88 -0.81; N 1.96 -0.28 -2.55"}, "highest_saddle": {"neighbours_Å": "Ti 1.99, Ti 2.03, Ti 2.50", "charge_e": -0.77, "cell's_moment_μB": {"with_the_guest": 0.0, "glass_alone": 0.0}, "wavenumbers_per_cm": "279, 371, 409", "partial_volume_Å³": 13.7, "estimated_change_at_a_relaxed_volume_eV": -0.05, "host's_largest_move_Å": "C 0.68", "without_the_guest": "the glass relaxes to another state, at +0.33 eV on the searches' settings", "atoms_near": "Ti 1.60 0.00 -1.18; Ti 0.68 -0.71 1.77; C -0.30 2.20 0.79; N -0.94 -1.71 1.52; N -1.07 -1.73 -1.43; Ti -2.19 -1.20 0.11; C 1.86 -1.62 0.50; C -1.33 1.61 1.42; N 0.15 0.89 -2.54; N 2.39 1.66 -0.69; N -2.55 1.17 -1.19; Ti 0.60 2.61 -1.46; C 2.16 -2.04 -0.74; Ti -0.83 -0.78 -3.08; Ti 1.75 2.51 1.24; N 1.34 1.08 2.88; Ti 0.32 -3.13 -1.27"}, "total_energies_over_the_lowest_site's_on_the_searches'_settings_eV": {"an_even_sample_of_the_places": [["2 Ti", 0.62], ["2 Ti", 1.08], ["1 Ti", 2.0], ["2 Ti", 2.15], ["3 Ti", 2.18], ["3 Ti", 2.94], ["2 Ti", 2.87], ["5 Ti", 2.98], ["2 Ti", 3.18], ["1 C, 2 N, 3 Ti", 3.72]], "one_period_of_the_chain": [{"from": "3 Ti", "site_eV": 2.16, "jump_Å": 2.2, "through": "3 Ti", "converged_saddle_eV": 2.94}, {"from": "1 N, 3 Ti", "site_eV": 2.67, "jump_Å": 2.2, "through": "2 N, 4 Ti", "top_eV": 3.05}, {"from": "2 Ti", "site_eV": 1.84, "jump_Å": 2.5, "through": "1 N, 4 Ti", "top_eV": 1.89}, {"from": "3 Ti", "site_eV": 1.32, "jump_Å": 0.3, "saddle": "none on the potential"}, {"from": "4 Ti", "site_eV": 1.12, "jump_Å": 0.5, "through": "4 Ti", "top_eV": 1.11}, {"from": "2 Ti", "site_eV": 1.08, "jump_Å": 2.4, "through": "1 N, 2 Ti", "top_eV": 3.08}, {"from": "2 Ti", "site_eV": 2.87, "jump_Å": 2.3, "through": "2 Ti", "top_eV": 3.02}, {"from": "3 Ti", "site_eV": 2.7, "jump_Å": 2.1, "through": "4 Ti", "top_eV": 2.7}, {"from": "2 Ti", "site_eV": 1.6, "jump_Å": 0.2, "through": "2 Ti", "top_eV": 1.6}, {"from": "3 Ti", "site_eV": 1.6, "jump_Å": 2.7, "through": "1 C, 2 N, 3 Ti", "top_eV": 2.15}, {"from": "3 Ti", "site_eV": 1.55, "jump_Å": 0.1, "through": "3 Ti", "top_eV": 2.1}, {"from": "3 Ti", "site_eV": 2.11, "jump_Å": 1.1, "through": "1 C, 3 Ti", "top_eV": 2.19}]}}}, "cell 2": {"search": "On the potential, 220 starts, 100 shakes of the lower sites and 303 rough paths gave sites at 66 places over 1 Å apart, and 18 saddles. No saddles were found to join 7 of the paths that were refined, which count by their highest points. In its further search for the lowest site, 1773 starts had the guest in a host atom's place, and that atom in a hole beside it.", "solution_energy_eV": {"r²SCAN": -4.56, "PBEsol": -4.18, "RPBE": -3.8}, "activation_energy_of_permeation_eV": {"r²SCAN": -1.95, "PBEsol": -1.44, "RPBE": -1.48}, "activation_energy_of_diffusion_eV": {"r²SCAN": 2.61, "PBEsol": 2.74, "RPBE": 2.32}, "r²SCAN": {"lowest_site": {"neighbours_Å": "Ti 1.96, Ti 2.03", "charge_e": -0.75, "cell's_moment_μB": {"with_the_guest": 0.0, "glass_alone": 0.0}, "wavenumbers_per_cm": "76, 360, 440", "partial_volume_Å³": 1.3, "estimated_change_at_a_relaxed_volume_eV": 0.0, "host's_largest_move_Å": "N 0.81", "without_the_guest": "the glass relaxes back", "atoms_near": "Ti 1.41 -1.35 -0.04; Ti 0.26 0.54 -1.94; N -1.54 -0.02 2.00; N 2.14 0.08 -1.41; N -1.49 1.35 -1.75; C -2.57 0.65 1.40; N -0.57 -1.18 -2.72; N 1.07 -2.00 2.04; Ti -2.24 2.08 -0.15; N 0.47 -2.98 -0.53; N -2.75 -1.42 -1.03; Ti -0.42 -1.18 3.11"}, "highest_saddle": {"neighbours_Å": "Ti 1.97, Ti 2.23", "charge_e": -0.77, "cell's_moment_μB": {"with_the_guest": 0.0, "glass_alone": 0.0}, "wavenumbers_per_cm": "152, 311, 450", "partial_volume_Å³": 16.2, "estimated_change_at_a_relaxed_volume_eV": -0.1, "host's_largest_move_Å": "N 1.12", "without_the_guest": "the glass relaxes back", "atoms_near": "Ti 0.17 -1.96 -0.11; Ti 0.56 0.17 2.16; N 0.88 1.78 1.30; N 0.43 -1.46 -1.90; N -0.73 -1.52 1.84; N -2.44 0.68 0.16; N 1.77 -1.44 1.35; Ti 0.96 2.52 -0.54; Ti -2.38 -1.17 0.73; C -2.10 1.91 0.32; N 0.38 1.71 -2.34; Ti 2.94 -0.55 0.09; Ti 1.05 -0.05 -3.11"}, "total_energies_over_the_lowest_site's_on_the_searches'_settings_eV": {"an_even_sample_of_the_places": [["4 Ti", 0.96], ["2 Ti", 2.01], ["1 C, 3 Ti", 1.79], ["1 C, 4 Ti", 2.35], ["4 Ti", 2.32], ["3 Ti", 2.83], ["2 N, 3 Ti", 2.86], ["2 N, 4 Ti", 3.07], ["4 Ti", 3.1], ["3 Ti", 3.97]], "one_period_of_the_chain": [{"from": "2 Ti", "site_eV": 1.32, "jump_Å": 2.4, "through": "2 Ti", "converged_saddle_eV": 2.65}, {"from": "3 Ti", "site_eV": 2.49, "jump_Å": 1.0, "saddle": "none in DFT"}, {"from": "2 N, 3 Ti", "site_eV": 2.86, "jump_Å": 2.0, "through": "3 Ti", "converged_saddle_eV": 2.64}, {"from": "3 Ti", "site_eV": 2.25, "jump_Å": 2.6, "through": "3 Ti", "top_eV": 2.25}, {"from": "2 Ti", "site_eV": 0.12, "jump_Å": 3.3, "through": "3 Ti", "top_eV": 1.88}, {"from": "2 Ti", "site_eV": 0.26, "jump_Å": 2.6, "through": "3 Ti", "top_eV": 2.74}, {"from": "1 N, 3 Ti", "site_eV": 2.73, "jump_Å": 0.6, "through": "3 Ti", "top_eV": 2.79}, {"from": "3 Ti", "site_eV": 2.49, "jump_Å": 0.6, "saddle": "none on the potential"}, {"from": "2 Ti", "site_eV": 2.56, "jump_Å": 1.5, "saddle": "none on the potential"}]}}}, "cell 3": {"search": "On the potential, 220 starts, 100 shakes of the lower sites and 155 rough paths gave sites at 61 places over 1 Å apart, and 16 saddles. No saddles were found to join 2 of the paths that were refined, which count by their highest points. Of its 86 minima, 1 wasn't used, as the glass there had made a move that, on the potential, also lowers it without the guest. In its further search for the lowest site, 1813 starts had the guest in a host atom's place, and that atom in a hole beside it.", "solution_energy_eV": {"r²SCAN": -4.68, "PBEsol": -4.21, "RPBE": -3.79}, "activation_energy_of_permeation_eV": {"r²SCAN": -2.28, "PBEsol": -2.0, "RPBE": -1.5}, "activation_energy_of_diffusion_eV": {"r²SCAN": 2.4, "PBEsol": 2.21, "RPBE": 2.29}, "r²SCAN": {"lowest_site": {"neighbours_Å": "Ti 2.01, Ti 2.07, Ti 2.26", "charge_e": -0.78, "cell's_moment_μB": {"with_the_guest": 0.0, "glass_alone": 0.0}, "wavenumbers_per_cm": "273, 363, 384", "partial_volume_Å³": 1.9, "estimated_change_at_a_relaxed_volume_eV": 0.0, "host's_largest_move_Å": "Ti 2.76", "without_the_guest": "the glass relaxes to another state, at -0.86 eV on the searches' settings", "atoms_near": "Ti -1.71 -0.15 -1.05; Ti 1.00 1.25 -1.32; Ti 1.33 1.02 1.52; N -0.90 -2.12 -1.09; N 0.25 2.53 0.39; N -2.23 1.38 0.28; N 1.38 -1.02 2.10; C 2.67 0.35 -0.35; N -0.89 1.42 -2.27; N 1.22 -0.22 -2.74; N -0.17 1.17 2.83; N 1.84 -2.49 -0.06; Ti -1.19 2.42 1.82; Ti 2.32 -1.46 -1.80; Ti -2.08 -2.50 0.67; N -1.89 -1.46 2.32; Ti 3.00 -1.23 0.93; Ti -1.40 2.94 -0.95"}, "highest_saddle": {"neighbours_Å": "Ti 2.05, Ti 2.13, Ti 2.28, Ti 2.36", "charge_e": -0.82, "cell's_moment_μB": {"with_the_guest": 0.0, "glass_alone": 0.0}, "wavenumbers_per_cm": "163, 395, 423", "partial_volume_Å³": 0.0, "estimated_change_at_a_relaxed_volume_eV": 0.0, "host's_largest_move_Å": "N 1.07", "without_the_guest": "the glass relaxes back", "atoms_near": "Ti 1.39 -0.52 1.42; Ti 0.64 -0.83 -1.86; Ti -1.76 -1.16 0.88; Ti -0.52 2.29 0.20; N -1.91 1.00 1.03; C 1.95 -1.48 -0.28; N -1.03 0.01 -2.27; N -0.40 -1.01 2.39; N 0.99 2.32 -0.99; N 0.66 1.79 2.18; Ti -0.95 0.87 2.76; Ti -0.07 1.77 -2.58; N -2.61 -1.53 -0.83; N -1.63 2.44 -1.41; Ti -2.73 0.75 -1.73"}, "total_energies_over_the_lowest_site's_on_the_searches'_settings_eV": {"an_even_sample_of_the_places": [["3 Ti", 2.12], ["3 Ti", 2.22], ["3 Ti", 2.78], ["1 N, 5 Ti", 3.07], ["1 C, 1 N, 3 Ti", 3.17], ["4 Ti", 3.56], ["3 Ti", 4.08], ["1 N, 4 Ti", 4.07], ["1 C, 2 Ti", 4.55], ["1 N, 4 Ti", 5.46]], "one_period_of_the_chain": [{"from": "3 Ti", "site_eV": 3.28, "jump_Å": 1.8, "through": "4 Ti", "converged_saddle_eV": 3.23}, {"from": "4 Ti", "site_eV": 3.15, "jump_Å": 2.1, "through": "2 Ti", "converged_saddle_eV": 3.19}, {"from": "3 Ti", "site_eV": 3.38, "jump_Å": 0.3, "through": "3 Ti", "converged_saddle_eV": 3.02}, {"from": "1 C, 3 N, 4 Ti", "site_eV": 2.69, "jump_Å": 2.5, "saddle": "none on the potential"}, {"from": "3 Ti", "site_eV": 1.64, "jump_Å": 0.0, "through": "3 Ti", "top_eV": 1.77}, {"from": "3 Ti", "site_eV": 1.82, "jump_Å": 3.0, "through": "2 Ti", "top_eV": 2.97}, {"from": "1 N, 4 Ti", "site_eV": 2.44, "jump_Å": 0.2, "through": "1 N, 4 Ti", "top_eV": 2.77}, {"from": "1 N, 4 Ti", "site_eV": 2.84, "jump_Å": 2.0, "through": "3 N, 5 Ti", "top_eV": 2.85}, {"from": "4 Ti", "site_eV": 2.41, "jump_Å": 0.4, "saddle": "none on the potential"}, {"from": "3 Ti", "site_eV": 2.3, "jump_Å": 0.0, "through": "3 Ti", "top_eV": 2.37}, {"from": "3 Ti", "site_eV": 2.4, "jump_Å": 0.9, "through": "3 Ti", "top_eV": 2.52}, {"from": "2 Ti", "site_eV": 2.35, "jump_Å": 0.1, "through": "2 Ti", "top_eV": 2.52}, {"from": "2 Ti", "site_eV": 2.58, "jump_Å": 0.7, "through": "2 Ti", "top_eV": 2.69}, {"from": "2 Ti", "site_eV": 2.67, "jump_Å": 2.4, "through": "2 C, 2 N, 6 Ti", "converged_saddle_eV": 3.13}, {"from": "3 Ti", "site_eV": 2.83, "jump_Å": 0.3, "through": "3 Ti", "top_eV": 3.31}]}}}}, "doubts": ["Some of these results are doubtful; see the notes after them."], "notes_on_the_results": {"doubts": ["In cell 1, the guest at another site set off a fall of the glass's own, of 0.22 eV in r²SCAN on the searches' settings, so this cell isn't fully settled. Counted from that lower glass, the site was less deep. That glass's own saddles weren't calculated, so the activation energies are unsure by about as much as the fall.", "In cell 1, at the lowest site one of the host's N atoms has moved 4.5 Å, to another place. The search can miss lower sites of that sort, and the way to this one wasn't calculated.", "In cell 3, some or all of the glass's moves at the lowest site lead, without the guest, to a state 0.87 eV lower in r²SCAN. That energy counts from the lower glass, and the values that rest on it are unsure by as much.", "In cell 3, at the lowest site one of the host's Ti atoms has moved 2.8 Å, to another place. The search can miss lower sites of that sort, and the way to this one wasn't calculated."]}, "run_times": ["r²SCAN relaxation of the glass alone, in VASP, 3 runs (120 atoms): 611 to 704 s each on 16 vCPUs (AMD EPYC).", "a map of the guest's sites and hops on the learned potential PET-MAD-S 1.6, 3 runs (121 atoms): 2,457 to 7,066 s each on 32 vCPUs (AMD EPYC, Intel Xeon).", "r²SCAN single points, relaxations and vibrations at the guest's sites, in VASP, 6 runs (121 atoms): 555 to 3,559 s each on 32 vCPUs (AMD EPYC, Intel Xeon).", "final r²SCAN single point without spin, in VASP, 15 runs (120 to 121 atoms): 725 to 1,534 s each on 32 vCPUs (AMD EPYC).", "final r²SCAN single point with spin, in VASP, 3 runs (120 atoms): 2,010 to 3,174 s each on 32 vCPUs (AMD EPYC).", "r²SCAN single points with and without spin, in VASP, 12 runs (120 to 121 atoms): 526 to 1,355 s each on 16 vCPUs (AMD EPYC, Intel Xeon).", "final PBEsol single point without spin, in VASP, 15 runs (120 to 121 atoms): 303 to 501 s each on 32 vCPUs (AMD EPYC, Intel Xeon).", "final RPBE single point without spin, in VASP, 15 runs (120 to 121 atoms): 358 to 691 s each on 32 vCPUs (AMD EPYC, Intel Xeon).", "r²SCAN relaxation of the glass with its guest taken out, in VASP, 25 runs (120 atoms): 654 to 5,867 s each on 16 vCPUs (AMD EPYC, Intel Xeon).", "r²SCAN single points, saddles and vibrations along the guest's chains of hops, in VASP, 3 runs (121 atoms): 7,160 to 21,178 s each on 32 vCPUs (AMD EPYC).", "the guest in the host's atoms' places, on the learned potential PET-MAD-S 1.6, 3 runs (121 atoms): 2,530 to 4,243 s each on 32 vCPUs (AMD EPYC, Intel Xeon).", "r²SCAN single points of the guest's gas or crystal, in VASP (2 atoms): 250 s on 16 vCPUs (Intel Xeon).", "PBEsol single points of the guest's gas or crystal, in VASP (2 atoms): 228 s on 16 vCPUs (AMD EPYC).", "RPBE single points of the guest's gas or crystal, in VASP (2 atoms): 241 s on 16 vCPUs (AMD EPYC)."]}